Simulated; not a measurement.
{"formula": "BaSrZn10", "space_group": "Pmmm", "property": "orbital make-up of the electronic states", "method": {"name": "r²SCAN, with Löwdin's projections of the states", "program": "our DFT code", "known_error": "In our tests on 61 crystals, our DFT code and VASP agreed within 0.05 eV on a centre and 1 point on a share nine times in ten, but another choice of orbitals often changes a share by 10 to 60% of itself, and typically moves a centre by 0.1 eV, or by 0.3 for an early metal's d and 0.7 for a metal's p."}, "notes": ["Our DFT code projects the states on free atoms' orbitals, made orthogonal by Löwdin's method, and our own script averages over energy, so counts and shares are approximate.", "A shell's centre is the mean energy of the middle 80% of its filled states, over all its element's atoms, and its marks are the means around their 10% and 90% points. Its count includes its share of the bonds, so a formally empty shell has one too.", "In our tests against measurement (in arXiv:1505.05245 and arXiv:2007.11150), r²SCAN put the d states of Zn and Cd 1.6 to 3.2 eV too high.", "Energies are from the Fermi level, and states are counted down to −17 eV. A shell may have gaps between its marks, so its centre is a mean and needn't be a level. Weight in a distant band can pull a mark far out, and the centre too.", "Densities of states are of both spins, and are converged to about 5%, except beside narrow peaks and in dips. Those at the Fermi level are averaged over about 0.1 eV, so beside a steep edge they take in its tail.", "The empty d shells of Ba and Sr are projected on for the shares, and not for the counts.", "The d shells of Ba and Sr are wide enough to take in part of the neighbours' states, so their weight at the Fermi level can be too high.", "These states are calculated without spin–orbit coupling, which would split Ba 5p."], "caution": "Some of these results are doubtful; see the notes after them.", "values": {"filled_shells": {"Ba 5p": {"electrons_per_atom": 6.0, "centre_eV": -13.44, "lower_mark_eV": -13.6, "upper_mark_eV": -12.6}, "Zn 3d": {"electrons_per_atom": 10.0, "centre_eV": -7.51, "lower_mark_eV": -8.1, "upper_mark_eV": -7.1}}, "states_at_the_fermi_level_per_eV_per_atom": 0.37, "mean_states_per_eV_per_atom_in_ranges_from_the_fermi_level": {"−1.5 to 0 eV": 0.37, "−0.3 to 0 eV": 0.42, "0 to 0.3 eV": 0.36, "0 to 1.5 eV": 0.3}, "shares_at_the_fermi_level_percent": {"Ba 5d": 20, "Sr 4d": 16, "Zn 3d": 2, "the rest": 63}, "states_at_the_fermi_level_per_eV_per_atom_of_its_element": {"Ba 5d": 0.88, "Sr 4d": 0.72, "Zn 3d": 0.007}}, "structure": {"cell": {"a": 4.221, "b": 5.575, "c": 9.658}, "sites": [["Ba", "1a", 0, 0, 0], ["Sr", "1g", 0, 0.5, 0.5], ["Zn", "1d", 0.5, 0, 0.5], ["Zn", "1f", 0.5, 0.5, 0], ["Zn", "2q", 0, 0, 0.3391], ["Zn", "2r", 0, 0.5, 0.1733], ["Zn", "4v", 0.5, 0.2559, 0.2577]], "relaxed_in": "r²SCAN", "starting_structure": "a calculated one from the Alexandria database"}, "ground_state": {"method": "r²SCAN", "program": "our DFT code", "energy_above_hull_meV_per_atom": 54, "magnetic_order": "none"}, "notes_on_the_results": {"notes": ["Within 1.5 eV of the Fermi level the density of states, per eV and atom and averaged over about 0.1 eV, is highest (0.52) at −0.30 eV. It stays above half of that from −2.38 to +0.78 eV, which reaches beyond those 1.5 eV. Within 1.5 eV of the Fermi level it is lowest (0.25) at +0.85 eV.", "The rest of the states lies in shells that aren't named, such as most elements' outer s, or in no orbital, as between the atoms. At the Fermi level it is so large that the named shells are a poor description. Most metals' empty p shells aren't projected on, so their neighbours' counts and shares take in part of that weight."]}, "run_times": {"this_property": ["Our DFT code, r²SCAN single point with density of states, 2 runs (12 atoms, 252 k-points, 1,344-point k-mesh for the density of states): 32 to 34 s each on 16 vCPUs (AMD EPYC).", "Of these, the runs added for the analysis of the shells (methods run: r²SCAN) used 8.5 vCPU-minutes.", "Of these, the runs added for the analysis of the Fermi level (methods run: r²SCAN) used 9.1 vCPU-minutes.", "A calculation may also rest on runs that weren't added for it."]}}